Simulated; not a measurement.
{"formula": "Sr3Sn2O7", "space_group": "Cmcm", "property": "electric field gradients and quadrupole couplings", "method": {"name": "r²SCAN", "program": "dft", "known_error": "In our tests on 74 crystals, 83 quadrupole couplings of various elements lay typically 10% from the measured ones, and within 25% four times in five, though small ones can be far off."}, "notes": ["The gradients are for atoms at rest. Vzz is the tensor's principal value of largest size. A coupling is the size of eQVzz/h, for the isotope's tabulated quadrupole moment Q (Stone, IAEA, INDC(NDS)-0833, 2021). A site's number counts its element's sites in the structure's order.", "Spin–orbit coupling is left out, which can move the gradients at and beside Sn. In our tests it moved some heavy elements' by next to nothing, and Bi's in Bi₂Se₃ by over half.", "The remaining notes are on the crystal's structure and ground state.", "The gap in r²SCAN is typically 20 to 30% too narrow, by our tests."], "structure": {"cell": {"a": 20.539, "b": 5.798, "c": 5.722}, "sites": [["Sr", "4c", 0, 0.2468, 0.25], ["Sr", "8g", 0.1868, 0.2388, 0.25], ["Sn", "8g", 0.0985, 0.7489, 0.25], ["O", "4c", 0, 0.6832, 0.25], ["O", "8e", 0.0842, 0, 0], ["O", "8e", 0.3897, 0, 0], ["O", "8g", 0.197, 0.8038, 0.25]], "relaxed_in": "r²SCAN", "starting_structure": "a calculated one from the Materials Project"}, "values": {"sites": {"Sr1": {"Vzz_1e21_V_per_m2": -4.03, "asymmetry": 0.63, "isotope": "87Sr", "quadrupole_coupling_size_MHz": 29.7, "highest_NQR_line_MHz": 4.79}, "Sr2": {"Vzz_1e21_V_per_m2": -6.32, "asymmetry": 0.31, "isotope": "87Sr", "quadrupole_coupling_size_MHz": 46.6, "highest_NQR_line_MHz": 7.7}, "Sn": {"Vzz_1e21_V_per_m2": -4.56, "asymmetry": 0.35}, "O1": {"Vzz_1e21_V_per_m2": 9.29, "asymmetry": 0.03, "Vzz_axis": "along a (towards a neighbouring Sn)", "isotope": "17O", "quadrupole_coupling_size_MHz": 5.75, "highest_NQR_line_MHz": 1.72}, "O2": {"Vzz_1e21_V_per_m2": 8.61, "asymmetry": 0.03, "Vzz_axis": "towards a neighbouring Sn", "isotope": "17O", "quadrupole_coupling_size_MHz": 5.33, "highest_NQR_line_MHz": 1.6}, "O3": {"Vzz_1e21_V_per_m2": 8.83, "asymmetry": 0.06, "Vzz_axis": "towards a neighbouring Sn", "isotope": "17O", "quadrupole_coupling_size_MHz": 5.47, "highest_NQR_line_MHz": 1.64}, "O4": {"Vzz_1e21_V_per_m2": 5.27, "asymmetry": 0.31, "Vzz_axis": "towards a neighbouring Sn", "isotope": "17O", "quadrupole_coupling_size_MHz": 3.26, "highest_NQR_line_MHz": 0.961}}}, "ground_state": {"method": "r²SCAN", "program": "dft", "energy_above_hull_meV_per_atom": 1, "magnetic_order": "none"}, "notes_on_the_results": {"notes": ["By Löwdin's projections, O1's p orbital along the axis of Vzz holds 1.53 electrons, and the two across it 1.78 each on average; O2's p orbital along the axis of Vzz holds 1.54 electrons, and the two across it 1.77 each on average; O3's p orbital along the axis of Vzz holds 1.54 electrons, and the two across it 1.78 each on average. These counts move charge from anions to cations, so they compare only between sites with like neighbours, and to about 0.03 electron. They can explain a change of tens of percent in a gradient, but no smaller one."]}, "run_times": {"this_property": ["r²SCAN single point with electric field gradients (24 atoms, 128 k-points): 11 s on 16 vCPUs (AMD EPYC).", "r²SCAN single point (24 atoms, 128 k-points): 15 s on 16 vCPUs (AMD EPYC).", "Together these used 6.9 vCPU-minutes."]}}